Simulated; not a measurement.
{"formula": "Cs5Br4Cl", "space_group": "Immm", "property": "relaxed structure and formation energy", "method": {"name": "r²SCAN+rVV10", "program": "dft"}, "notes": ["A learned potential took the relaxation's first steps, and DFT finished it. No distortion of lower symmetry was looked for, except any that an order of spins or orbitals brings, so the crystal may be unstable against one.", "The hull is built from a list of measured and predicted phases of these elements, in the same method. Most of those were relaxed by a learned potential and then loosely by DFT, which in a few left the potential's cell as it was.", "A label such as Cs1 counts that element's sites, in the structure's order.", "The formation energy is relative to bcc Cs, solid Br₂ and Cl₂ molecules.", "Our list of phases has no other structure of this formula, so none was compared.", "The gap of a halide in r²SCAN+rVV10 is typically 25 to 35% too narrow, by our tests."], "structure": {"cell": {"a": 5.062, "b": 7.168, "c": 25.322}, "sites": [["Cs", "2a", 0, 0, 0], ["Cs", "4i", 0, 0, 0.2016], ["Cs", "4i", 0, 0, 0.4055], ["Br", "4j", 0.5, 0, 0.1002], ["Br", "4j", 0.5, 0, 0.3033], ["Cl", "2d", 0.5, 0, 0.5]], "relaxed_in": "r²SCAN+rVV10", "before_relaxation": {"source": "a calculated one from the Alexandria database", "space_group": "Immm", "cell": {"a": 5.163, "b": 7.328, "c": 25.944}, "sites": [["Cs", "2a", 0, 0, 0], ["Cs", "4i", 0, 0, 0.2007], ["Cs", "4i", 0, 0, 0.4065], ["Br", "4j", 0.5, 0, 0.0999], ["Br", "4j", 0.5, 0, 0.3022], ["Cl", "2d", 0.5, 0, 0.5]]}}, "values": {"formation_energy_eV_per_atom": -2.072, "energy_above_hull_meV_per_atom": 44, "cohesive_energy_eV_per_atom": 3.19, "band_gap_eV": 4.9, "gap_is_direct": true, "least_direct_gap_eV": 4.9, "density_g_per_cm3": 3.69, "volume_Å3_per_atom": 45.94, "magnetic_order": "none", "dimensions_of_bonding": 3, "is_polar": false, "nearest_neighbours_Å": {"Cs–Cl": 3.48, "Cs–Br": 3.58}, "neighbours": {"Cs1": "4 Br at 3.58 Å and 2 Cl at 3.58 Å [CsBr₄Cl₂ octahedron]", "Cs2": "6 Br (2 at 3.59 and 4 at 3.61 Å) [CsBr₆ octahedron]", "Cs3": "2 Cl at 3.48 Å and 4 Br (2 at 3.59 and 2 at 3.62 Å) [CsCl₂Br₄ octahedron]", "Br1": "6 Cs (2 at 3.58, 2 at 3.59 and 2 at 3.61 Å)", "Br2": "6 Cs (2 at 3.59, 2 at 3.61 and 2 at 3.62 Å)", "Cl": "6 Cs (4 at 3.48 and 2 at 3.58 Å)"}, "lowest_mixture_of_other_formulas": [{"formula": "CsBr", "space_group": "Pm-3m", "share_of_atoms": 0.8, "formation_energy_eV_per_atom": -2.06, "structure_is_from": "the Materials Project"}, {"formula": "CsCl", "space_group": "Pm-3m", "share_of_atoms": 0.2, "formation_energy_eV_per_atom": -2.341, "structure_is_from": "the Materials Project"}], "energy_above_that_mixture_meV_per_atom": 44}, "notes_on_the_results": {"notes": ["The relaxed crystal is itself among the listed phases, one from Alexandria.", "No moments survive from a start with parallel spins.", "The band gap is direct, at Γ."], "on_the_method": {"known_error": "On compounds with a large volume per atom in our tests, it missed measured formation enthalpies by 0.06 eV per atom and volumes by 1.7% on average. Its competing phases and elements may have used any of our builds. Put on one zero, their energies agreed within 0.13 meV per atom in nine of ten, but about one magnetic run in fifty ended in another state."}}, "run_times": {"relaxation_and_ground_state": ["The learned potential PET-MAD, first guess at the structure, which DFT may not use (10 atoms): 16 s on 4 vCPUs (Intel Xeon).", "r²SCAN+rVV10 single point (10 atoms, 25 k-points, spin-polarised): 25 s on 4 vCPUs (Intel Xeon).", "r²SCAN+rVV10 relaxation (10 atoms, 25 k-points, 5 steps): 28 s on 4 vCPUs (Intel Xeon).", "r²SCAN+rVV10 relaxation (10 atoms, 96 k-points, 2 steps): 16 s on 16 vCPUs (Intel Xeon).", "r²SCAN+rVV10 single point with band energies (10 atoms, 25 k-points, bands at 37 k-points): 13 s on 16 vCPUs (Intel Xeon).", "r²SCAN+rVV10 single point with band energies (10 atoms, 25 k-points, bands at 15 k-points): 17 s on 4 vCPUs (Intel Xeon).", "Together these used 13 vCPU-minutes."]}}